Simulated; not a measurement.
{"formula": "Ca3GeO4Cl2", "space_group": "Pnma", "property": "large polarons", "method": {"name": "r²SCAN, by Fröhlich's model and Feynman's solution of it, from the band masses, the Born charges and the vibrations at Γ", "program": "dft", "known_error": "In our tests on six simple semiconductors and halides, the electrons' coupling lay within 20% of the value that follows from measurements in five (listed by Devreese, arXiv:cond-mat/0004497) and was half of it in CuCl (whose measured phonon we took from memory), and holes, edges of d or f bands and compounds of Pb, Bi or Po weren't tested."}, "notes": ["Masses are in electron masses, at the polar phonons' energy from each band edge, and α is the Fröhlich coupling. The model leaves out short-range forces, which can trap a carrier whatever its α.", "The remaining notes are on the crystal's structure and ground state.", "The gap in r²SCAN is typically 20 to 30% too narrow, by our tests."], "caution": "Some of these results are doubtful; see the notes after them.", "values": {"electron_frohlich_coupling": null, "electron_polaron_binding_meV": null, "electron_polaron_mass_m_e": null, "hole_frohlich_coupling": null, "hole_polaron_binding_meV": null, "hole_polaron_mass_m_e": null, "mean_longitudinal_polar_phonon_meV": null}, "structure": {"cell": {"a": 11.614, "b": 10.354, "c": 5.721}, "sites": [["Ca", "4c", 0.0395, 0.25, 0.1006], ["Ca", "8d", 0.165, 0.5807, 0.3831], ["Ge", "4c", 0.2781, 0.25, 0.3216], ["O", "4c", 0.3353, 0.25, 0.6046], ["O", "4c", 0.3973, 0.25, 0.1275], ["O", "8d", 0.1963, 0.1177, 0.222], ["Cl", "8d", 0.0713, 0.0676, 0.7474]], "relaxed_in": "r²SCAN", "starting_structure": "a measured one from the Crystallography Open Database"}, "ground_state": {"method": "r²SCAN", "program": "dft", "energy_above_hull_meV_per_atom": 4, "magnetic_order": "none"}, "notes_on_the_results": {"notes": ["A polar vibration is so soft that the coupling depends on small errors in the forces. The lowest polar one lies at 19 cm⁻¹, and its kinetic energy is 77% Cl and 14% Ca. Adding (2.5 meV)² to the square of each vibration's energy changes the coupling by more than our limit of 8%.", "ε∞ is 3.04 and ε₀ is too large to be sure of, and 1/ε∞ − 1/ε₀, as a mean over directions, is 0.267. The longitudinal polar modes that screen most lie between 4 and 94 meV. One mean stands for them only roughly. Of all this, only ε∞ counts as a value.", "Electrons, at Γ: the conductivity mass is 0.46, and α uses ⟨√m⟩² = 0.46. Summed over the polar modes, α is 4.51, and with a mean phonon of 29 meV the length √(ħ/2mω) is 17.0 Å. The polaron is bound by 140 meV, and its mass is 1.4. None of these numbers for the electrons counts as a value, since they rest on that soft vibration.", "Holes, at Γ: the conductivity mass is 1.8, and α uses ⟨√m⟩² = 1.9. Summed over the polar modes, α is 9.03, and with a mean phonon of 30 meV the length √(ħ/2mω) is 8.1 Å. The polaron is bound by 344 meV, and its mass is 240. With the band's anisotropy, the coupling is taken to add to the polaron's mass as α = 10.32 would in a round band. The polaron's binding and mass are unsure, since so strongly coupled a carrier may well trap itself and hop, which a large polaron's model doesn't describe. None of these numbers for the holes counts as a value, since they rest on that soft vibration.", "The lowest vibration at Γ, at 19 cm⁻¹, is too near zero to tell whether the crystal would distort."]}, "run_times": {"this_property": ["r²SCAN DFPT Γ-point phonons, permittivity and Born charges with their ground state (40 atoms, 16 k-points, further k-points of its own for the field's response): 3.9 min on 16 vCPUs (Intel Xeon).", "r²SCAN single point with band energies (40 atoms, 16 k-points, bands at 56 k-points): 59 s on 16 vCPUs (Intel Xeon).", "Together these used 79 vCPU-minutes."]}}